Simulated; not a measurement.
{"formula": "Ca2Ag3USe6", "space_group": "C2/m", "property": "refractive index and optical absorption", "method": {"name": "r²SCAN+rVV10 by independent particles, moved to HSE06's gap, without excitons, local fields, phonons or spin–orbit coupling", "program": "dft", "known_error": "We have no test on magnets, and in our tests on 54 other crystals with direct gaps over 1.2 eV, it missed the refractive index measured below the gap by 3% on average."}, "notes": ["In a magnet one shift for all transitions is crude, and those within an ion's own shell, which colour many such crystals, are missing. With uranium, spin–orbit coupling could lower the edge by anything from almost nothing to about 1.2 eV, and no value from this spectrum is corrected for that. If p, d or f levels of uranium form a band edge, spin–orbit coupling mixes them, which can brighten a weak or forbidden transition, though not one that parity forbids. r²SCAN+rVV10 misplaces the f levels of uranium, so the transitions from or to them are unreliable.", "Spin–orbit coupling, which is left out, splits a partly filled f shell, and may change the gap and this spectrum markedly.", "The onsets share the error of HSE06's gap. We have no test on such magnets, and in our tests on four magnetic dioxides of actinides HSE06 missed the measured gap by 0.3 eV on average.", "The remaining notes are on the crystal's structure and ground state.", "A partly filled 5f shell has several states in r²SCAN, and a calculation can end in one that is up to 0.1 eV per atom above the lowest, with another gap and another ranking of the magnetic orders.", "The ground state's moments on uranium are the spins alone, without the orbital moments that spin–orbit coupling brings. The real moments on uranium, and their order, may be quite different, or they may vanish.", "r²SCAN puts the filled 5f levels of uranium too high and the empty ones too low, so the real gap may be much wider than r²SCAN's.", "r²SCAN+rVV10 can choose the wrong magnetic order, or give one to a crystal that really has none."], "caution": "The crystal's structure or ground state is in some doubt; see the notes after the results.", "structure": {"cell": {"a": 7.226, "b": 12.619, "c": 6.65, "beta": 110.23}, "sites": [["Ag", "2a", 0, 0, 0], ["Ag", "4g", 0, 0.3427, 0], ["Ca", "4h", 0, 0.1692, 0.5], ["U", "2d", 0, 0.5, 0.5], ["Se", "4i", 0.2543, 0, 0.738], ["Se", "8j", 0.2397, 0.3409, 0.7546]], "relaxed_in": "r²SCAN+rVV10", "starting_structure": "a calculated one from the Alexandria database"}, "values": {"refractive_index_at_long_wavelengths": 2.9, "electronic_permittivity": 8.43, "refractive_index_at_589_nm": 3.29, "refractive_index_at_589_nm_by_polarisation": {"along b": 3.11, "at 50° from a": 3.33, "at 30° from c": 3.42}, "birefringence_at_long_wavelengths": 0.025, "birefringence_at_589_nm": 0.308, "abbe_number": null, "onset_of_direct_absorption_at_1_per_μm_eV": 1.62, "onset_above_band_gap_eV": 0.11, "onset_of_direct_absorption_at_10_per_μm_eV": 1.86, "direct_absorption_at_589_nm_per_μm": 13, "efficiency_of_an_ideal_solar_cell_0.5_μm_thick_by_direct_absorption_percent": 27.6}, "ground_state": {"method": "r²SCAN+rVV10", "program": "dft", "energy_above_hull_meV_per_atom": 31, "magnetic_order": "antiferromagnetic"}, "notes_on_the_results": {"notes": ["Every transition is moved up by 0.67 eV, which makes the least direct gap 1.61 eV, as in HSE06. The band gap in HSE06 is 1.51 eV, and without phonons nothing is absorbed between the two.", "The transition across r²SCAN+rVV10's least direct gap is weak: its Kane energy 2|p|²/m is 0.02 eV, as a mean over polarisations. No transition at that point up to 3.0 eV higher has a mean Kane energy of 1 eV.", "The polarisations' onsets lie close together: their spread, from where one reaches 1 per μm to where all do, is 0.07 eV.", "Up to 9 eV, the mean ε₂, smoothed by 0.1 eV, has peaks of 7.0 at 2.5 eV and 9.9 at 6.7 eV.", "Light of 589 nm lies above the direct gap, so the index there is the real part of a complex one, which we haven't tested and which can change fast with the wavelength. The mean index doesn't rise from 656 nm to 486, where it is 3.57 and 2.91, so it has no Abbe number.", "Sunlight (AM1.5G) offers 28.6 mA/cm² above the band gap of 1.51 eV, of which a film 500 nm thick on a mirror, with no reflection at its front, absorbs 24.8 by direct transitions. With only the radiative loss of a perfect absorber with that gap, a film's efficiency would be 27.6%.", "The remaining notes are on the crystal's structure and ground state.", "The crystal's relaxation moved far from the starting structure."]}, "run_times": {"this_property": ["HSE06 single point with band energies, 2 runs (24 atoms, 12 k-points, bands at 8 k-points, spin-polarised): 11 min each on 32 vCPUs (Intel Xeon).", "PBEsol+U single point, 2 runs (24 atoms, 9 k-points, spin-polarised): 49 to 82 s each on 4 vCPUs (Intel Xeon).", "PBEsol+U search for the lowest filling of the orbitals (24 atoms, 9 k-points, spin-polarised, light settings): 53 s on 4 vCPUs (Intel Xeon).", "r²SCAN+rVV10 single point with independent-particle optics, 2 runs (24 atoms, 75 k-points, spin-polarised): 3.8 min (1 k-point for the optics, 80 empty bands) and 30 min (149 empty bands, k·p interpolation between the k-points) on 16 vCPUs.", "Together these used 21 vCPU-hours."]}}